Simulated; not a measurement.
{"formula": "Ag5BiS4", "space_group": "Immm", "property": "band gap", "method": {"name": "HSE06, without phonons or spin–orbit coupling, but for the values that name the coupling", "program": "dft", "known_error": "In our tests on 56 compounds of Tl, Pb or Bi, HSE06 without spin–orbit coupling missed the measured gap by 0.5 eV on average, and was usually too wide."}, "notes": ["HSE06's band edges were sought on its k-mesh, at points where the ground state's bands lie at or near their edges, and where its own levels pointed to a narrower gap. So a place that symmetry doesn't fix is usually taken from those bands, and is only rough.", "The change that spin–orbit coupling makes to the gap is from HSE06 made self-consistent with it.", "In our tests on 16 gaps under 4 eV, HSE06 with the coupling was 0.2 eV narrower than measured on average, and it can be 1 eV narrower in an ionic crystal.", "Coordinates of k are in the reciprocal axes of the conventional cell.", "The remaining notes are on the crystal's structure and ground state.", "The ground state's two gaps alone don't show whether spin–orbit coupling has inverted the bands."], "caution": "The crystal's structure or ground state is in some doubt; see the notes after the results.", "values": {"band_gap_eV": 0.96, "gap_type": "indirect", "valence_top_at": "near k = (0.2, 0.48, 0.02)", "conduction_bottom_at": "zone-boundary point k = (0, 0.5, 0.5)", "least_direct_gap_eV": 1.4, "least_direct_gap_at": "near k = (0, 0, 0.34)", "band_gap_with_spin_orbit_eV": 0.67, "least_direct_gap_with_spin_orbit_eV": 1.11}, "structure": {"cell": {"a": 4.027, "b": 7.499, "c": 14.304}, "sites": [["Ag", "2a", 0, 0, 0], ["Ag", "8l", 0, 0.2548, 0.3201], ["Bi", "2d", 0.5, 0, 0.5], ["S", "4h", 0, 0.2678, 0.5], ["S", "4j", 0.5, 0, 0.3027]], "relaxed_in": "r²SCAN", "starting_structure": "a calculated one from the Alexandria database"}, "ground_state": {"method": "r²SCAN", "program": "dft", "energy_above_hull_meV_per_atom": 71, "band_gap_eV": 0.59, "band_gap_with_spin_orbit_eV": 0.35, "magnetic_order": "none"}, "notes_on_the_results": {"notes": ["The remaining notes are on the crystal's structure and ground state.", "Another structure of this formula, one built by analogy in space group Cmc2_1, lies 52 meV per atom below the crystal."]}, "run_times": {"this_property": ["HSE06 single point with band energies, 2 runs (10 atoms, bands at 6 k-points): 21 s (48 k-points) and 27 s (80 k-points) on 16 vCPUs (AMD EPYC).", "HSE06 single point, 2 runs (10 atoms): 14 s (48 k-points) and 23 s (80 k-points) on 16 vCPUs (AMD EPYC).", "HSE06+SOC single point with band energies (10 atoms, 48 k-points, bands at 3 k-points): 84 s on 32 vCPUs (AMD EPYC).", "Together these used 67 vCPU-minutes."]}}